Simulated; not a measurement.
{"formula": "Cs4TlSbCl12", "space_group": "I4_1/amd", "property": "Mössbauer parameters", "of": {"nucleus": "121Sb"}, "method": {"name": "r²SCAN+rVV10", "program": "dft", "known_error": "In our tests its isomer shifts missed 16 measured ones by 0.5 mm/s on average, and its quadrupole couplings missed 83 measured ones of various elements, three of them Sb's, by 10% in the median."}, "notes": ["The parameters are for atoms at rest. Velocities are for the γ ray of 37.13 keV. The coupling is eQVzz, for the ground level's tabulated quadrupole moment Q of −543 mb (Stone, IAEA, INDC(NDS)-0833, 2021).", "The isomer shift is against InSb, from the density at the nucleus by a straight line that is fitted to the measured shifts of 16 sites. In our tests that line put InSb itself at +0.47 mm/s, and not at zero. How well it ranks similar crystals hasn't been tested.", "Spin–orbit coupling is left out, which can move the gradients at and beside Tl and Sb. In our tests it moved some heavy elements' by next to nothing, and Bi's in Bi₂Se₃ by over half.", "The remaining notes are on the crystal's structure and ground state.", "The gap of a halide in r²SCAN+rVV10 is typically 25 to 35% too narrow, by our tests."], "caution": "The crystal's structure or ground state is in some doubt; see the notes after the results.", "structure": {"origin_choice": 2, "cell": {"a": 10.295, "c": 20.681}, "sites": [["Cs", "16f", 0.2282, 0, 0], ["Tl", "4a", 0, 0.75, 0.125], ["Sb", "4b", 0, 0.25, 0.375], ["Cl", "8e", 0, 0.25, 0.2591], ["Cl", "8e", 0, 0.25, 0.7494], ["Cl", "16h", 0, -0.0036, 0.871], ["Cl", "16h", 0, 0.0173, 0.3762]], "relaxed_in": "r²SCAN+rVV10", "starting_structure": "a calculated one from the Materials Project"}, "values": {"sites": {"Sb": {"isomer_shift_mm_per_s": 4.55, "quadrupole_coupling_mm_per_s": -0.09, "Vzz_1e21_V_per_m2": 0.196, "asymmetry": 0, "Vzz_axis": "along c (towards a neighbouring Cl)"}}}, "ground_state": {"method": "r²SCAN+rVV10", "program": "dft", "energy_above_hull_meV_per_atom": 0, "magnetic_order": "none"}, "notes_on_the_results": {"notes": ["By Löwdin's projections, Sb's valence shell holds 1.27 s and 2.19 p electrons, of which the p orbital along the axis of Vzz holds 0.73 electrons, and the two across it 0.73 each on average. These counts move charge from anions to cations, so they compare only between sites with like neighbours, and to about 0.03 electron. In our tests an imbalance of under 0.2 electron followed the gradient poorly. In a few test crystals an s electron was worth about −19 mm/s of shift, and a p electron +1.", "The remaining notes are on the crystal's structure and ground state.", "Learned potentials relaxed some other structures of this formula and put them higher, and DFT didn't calculate them, so one may still be lower."]}, "run_times": {"this_property": ["r²SCAN+rVV10 single point with electric field gradients (36 atoms, 36 k-points): 25 s on 16 vCPUs (AMD EPYC).", "r²SCAN+rVV10 single point (36 atoms, 36 k-points): 40 s on 16 vCPUs (AMD EPYC).", "Together these used 17 vCPU-minutes."]}}